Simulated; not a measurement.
{"formula": "LiCr2N3", "space_group": "Cmcm", "property": "band gap", "method": {"name": "HSE06, without phonons or spin–orbit coupling", "program": "dft", "known_error": "In our tests HSE06 left no gap in two magnets that are measured to have one of about 1 eV or more."}, "notes": ["The calculation keeps the crystal's symmetry, so it could miss a gap that needs orbitals or charges to order, or atoms to pair.", "The remaining notes are on the crystal's structure and ground state.", "A non-collinear magnetic order, of which none was calculated, may be lower.", "r²SCAN can give a metal moments that are too large, or that the real one lacks, and can choose the wrong order."], "caution": "The crystal's structure or ground state is in some doubt; see the notes after the results.", "values": {"band_gap_eV": 0.0}, "structure": {"cell": {"a": 9.94, "b": 5.951, "c": 4.059}, "sites": [["Li", "4c", 0, 0.1595, 0.25], ["Cr", "8g", 0.1617, 0.6696, 0.25], ["N", "4c", 0, 0.7966, 0.25], ["N", "8g", 0.1806, 0.3503, 0.25]], "relaxed_in": "r²SCAN", "starting_structure": "a guess, made by putting other elements into another crystal's structure, and relaxing or resizing it with learned potentials"}, "ground_state": {"method": "r²SCAN", "program": "dft", "energy_above_hull_meV_per_atom": 117, "band_gap_eV": 0.0, "magnetic_order": "antiferromagnetic"}, "notes_on_the_results": {"notes": ["The remaining notes are on the crystal's structure and ground state.", "In its magnetic order, a distortion strains the crystal by up to 0.2% and shifts atoms by up to 0.03 Å, which is averaged out in the structure that is given.", "Without a U, r²SCAN may turn an insulating nitride with moments into a metal: in our tests HSE06 opened a gap of over 0.3 eV in 12 of 40 such metals."]}, "run_times": {"this_property": ["HSE06 single point with band energies, 2 runs (24 atoms, 75 k-points, bands at 10 k-points, spin-polarised): 1.9 to 2.2 min each on 16 vCPUs.", "PBEsol+U single point, 2 runs (24 atoms, 12 k-points, spin-polarised): 5 to 6 s each on 4 vCPUs (AMD EPYC).", "PBEsol+U search for the lowest filling of the orbitals (24 atoms, 12 k-points, spin-polarised, light settings): 21 s on 4 vCPUs (AMD EPYC).", "Together these used 67 vCPU-minutes."]}}